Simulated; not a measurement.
{"formula": "TiRhAs", "space_group": "F-43m", "property": "refractive index and optical absorption", "method": {"name": "r²SCAN by independent particles, moved to HSE06's gap, without excitons, local fields, phonons or spin–orbit coupling", "program": "dft", "known_error": "In our tests on 54 crystals with direct gaps over 1.2 eV, it missed the refractive index measured below the gap by 3% on average, while Abbe numbers were about a quarter too high, and absorption near the edge was often only half the measured."}, "notes": ["The onsets share the error of HSE06's gap. In our tests on 13 compounds of Ru, Rh or Os without moments, to which it gave under 2.3 eV, HSE06's gap was always wider than the measured one, by 0.35 eV on average.", "Coordinates of k are in the reciprocal axes of the conventional cell."], "caution": "Some of these results are doubtful; see the notes after them.", "values": {"refractive_index_at_long_wavelengths": 3.99, "electronic_permittivity": 15.9, "refractive_index_at_589_nm": 5.02, "abbe_number": null, "onset_of_direct_absorption_at_1_per_μm_eV": 2.37, "onset_above_band_gap_eV": 0.74, "onset_of_direct_absorption_at_10_per_μm_eV": 2.43, "direct_absorption_at_589_nm_per_μm": 0, "efficiency_of_an_ideal_solar_cell_0.5_μm_thick_by_direct_absorption_percent": 9.4}, "structure": {"cell": {"a": 5.856}, "sites": [["Ti", "4a", 0, 0, 0], ["Rh", "4c", 0.25, 0.25, 0.25], ["As", "4b", 0.5, 0.5, 0.5]], "relaxed_in": "r²SCAN", "starting_structure": "a calculated one from the Open Quantum Materials Database"}, "ground_state": {"method": "r²SCAN", "program": "dft", "energy_above_hull_meV_per_atom": 0, "magnetic_order": "none"}, "notes_on_the_results": {"notes": ["Every transition is moved up by 0.34 eV, which makes the least direct gap 2.37 eV, as in HSE06. The band gap in HSE06 is 1.63 eV, and without phonons nothing is absorbed between the two.", "The transition across r²SCAN's least direct gap, at a point near k = (0.11, 0.11, 0), is weak: its Kane energy 2|p|²/m is 0.68 eV, as a mean over polarisations. The first transition at that point whose mean Kane energy is 1 eV or more lies 0.14 eV higher. But absorption is strong just above that gap, so the transition across the least direct gap doesn't describe the edge.", "Up to 9 eV, the mean ε₂, smoothed, has peaks of 45 at 3.0 eV, 26 at 4.4 eV, 13 at 6.6 eV and 7.9 at 8.0 eV.", "The index rises by 1.9590 from 656 to 486 nm, for an Abbe number of 2.1, which doesn't count, since the crystal absorbs at or near those wavelengths.", "Sunlight (AM1.5G) offers 24.7 mA/cm² above the band gap of 1.63 eV, of which a film 500 nm thick on a mirror, with no reflection at its front, absorbs 7.9 by direct transitions. With only the radiative loss of a perfect absorber with that gap, a film's efficiency would be 9.4%. With so indirect a gap a real film also absorbs with a phonon's help, as silicon does, and could be far more efficient.", "The remaining notes are on the crystal's structure and ground state.", "At its size, the gap in r²SCAN is typically 20 to 40% too narrow, by our tests, and can be under half the real one."]}, "run_times": {"this_property": ["HSE06 single point with band energies (3 atoms, 7×7×7 k-mesh, bands at 6 k-points): 18 s on 16 vCPUs (AMD EPYC).", "r²SCAN single point with independent-particle optics, 2 runs (3 atoms, 7×7×7 k-mesh): 5 s (1 k-point for the optics, 16 empty bands) and 12 s (22 empty bands) on 4 vCPUs (AMD EPYC).", "Together these used 5.9 vCPU-minutes."]}}